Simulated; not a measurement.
{"formula": "Ag2SnTeSe2", "space_group": "Cmc2_1", "property": "infrared spectrum", "method": {"name": "r²SCAN+rVV10, from the harmonic vibrations at Γ and the Born charges, with the response to a field in r²SCAN", "program": "dft", "known_error": "In our tests of r²SCAN on 200 measured infrared and Raman lines of 41 crystals, half of the frequencies were within 1.6% and nine in ten within 7%, soft ones worst, but no intensity was compared with a measurement."}, "notes": ["By symmetry, the optical modes are 8A2, seen in Raman spectra alone; and 9A1 + 7B1 + 9B2, seen in both Raman and infrared spectra.", "Only a few kinds of bond are examined in naming a mode's motion, so it may also stretch others.", "The lines are at their harmonic, transverse frequencies. Stability away from Γ wasn't calculated. Intensities are areas, averaged over directions and for a mole of the formula as it's written. A relative one has the largest as 100, and is null where symmetry forbids the line. Brackets give the direction of the field that is absorbed. Only the main shares of the kinetic energy are given.", "The remaining notes are on the crystal's structure and ground state.", "The ground state's two gaps alone don't show whether spin–orbit coupling has inverted the bands.", "r²SCAN+rVV10 puts Cu's and Ag's filled d levels too high, so such a compound's gap is typically 0.6 to 1.1 eV too narrow, and can close."], "caution": "Some of these results are doubtful; see the notes after them.", "values": {"infrared_active_lines": 25, "strongest_line_cm-1": null}, "structure": {"cell": {"a": 12.781, "b": 7.557, "c": 7.246}, "sites": [["Ag", "8b", 0.1724, 0.1549, 0], ["Sn", "4a", 0, 0.3161, 0.4534], ["Te", "4a", 0, 0.3271, 0.8446], ["Se", "8b", 0.1682, 0.1672, 0.3611]], "relaxed_in": "r²SCAN+rVV10", "starting_structure": "a calculated one from the Alexandria database"}, "ground_state": {"method": "r²SCAN+rVV10", "program": "dft", "energy_above_hull_meV_per_atom": 61, "magnetic_order": "none"}, "notes_on_the_results": {"notes": ["In r²SCAN+rVV10 the least direct gap is only 0.25 eV, under our limit of 0.3 eV, below which the response to a field may not be converged. So the spectrum's numbers are only as calculated, and none but the number of lines counts as a value.", "The Born charges, as means over directions and each element's atoms, are 1.23 for Ag, 2.94 for Sn, −1.57 for Te and −1.92 for Se. A line's dipole needn't follow from the mean Born charges, since their principal values run from −2.99 to −0.69 for Te and from −2.49 to −1.54 for Se.", "The lowest frequency is too near zero to tell whether the crystal would distort, since for such a vibration a real one under 20 cm⁻¹ can't be told from an imaginary one.", "The highest longitudinal wave lies at 253 cm⁻¹.", "Spin–orbit coupling may invert the bands, and these values, which leave it out, could then be far off."]}, "run_times": {"this_property": ["r²SCAN+rVV10 finite-difference Γ-point phonons with their ground state (12 atoms, 5×5×5 k-mesh): 13 s on one H100 GPU.", "r²SCAN DFPT permittivity and Born charges with their ground state (12 atoms, 5×5×5 k-mesh, further k-points of its own for the field's response): 10 min on 4 vCPUs (Intel Xeon 6975P-C).", "Together these used 41 vCPU-minutes and 13 s of an H100."]}}